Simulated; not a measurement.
{"formula": "Hf2TiIrAu2Al3", "space_group": "Amm2", "property": "optical response and colour of a metal", "method": {"name": "r²SCAN", "program": "dft", "known_error": "In our tests on 21 metals, its reflectance near 633 nm missed the measured one by 4 percentage points in the median, but by 19 to 28 in copper, TiN and AuAl₂, and in an earlier test by 38 in VN."}, "notes": ["The spectrum is that of independent particles, without local fields or spin–orbit coupling. The free electrons' damping isn't calculated, but taken as 0.1 eV. The transitions between bands are smeared by 0.1 eV, and their lifetimes, which would smooth peaks and dips, are left out.", "A reflectance is a flat surface's at normal incidence, and the colour is that of its mirror reflection in daylight. They and ε are means over polarisations. The film is free-standing and has that mean ε, and the sunlight is AM1.5G. The sphere is far smaller than the wavelength, and a value for a range is a mean over photon energy.", "r²SCAN puts the filled d bands of Au too high, so any transitions from them begin too low, in a true metal by some tenths of an eV.", "The lowest plasmon is taken as the first energy at which ε₁ rises through zero with an ε₂ under 2, or under 5 if that zero is sharp. The strongest peak of energy loss can lie far higher. Over 8 eV ε₁ often grazes zero, so the plasmon can be many eV wide, and another zero could have counted. Its energy hasn't been tested against measurement."], "values": {"unscreened_plasma_energy_of_free_electrons_eV": 2.74, "least_unscreened_plasma_energy_over_polarisations_eV": 2.1, "polarisation_of_plasmon_and_onset": "along a", "lowest_plasmon_eV": 16.1, "interband_onset_eV": null, "reflectance_percent": {"450 nm": 50, "550 nm": 50, "633 nm": 53, "650 nm": 54}, "permittivity_at_633_nm": {"ε1": 1.4, "ε2": 22}, "interband_ε2": {"0.5 eV": 38, "0.75 eV": 32, "1 eV": 34, "1.25 eV": 30, "1.5 eV": 26, "2 eV": 21, "3 eV": 12, "5 eV": 8.9}, "colour_CIELAB": {"L*": 76, "a*": 3, "b*": 2, "C*": 4}, "sunlight_absorbed_by_an_opaque_piece_percent": 46, "daylight_through_a_10_nm_film_percent": 25, "width_of_hyperbolic_range_eV": 0.0, "absorption_of_a_small_sphere_in_water_um2_per_um3": {"400 to 700 nm": 15, "700 to 1350 nm": 4.8}, "mean_interband_ε2_from_800_to_2500_nm": 32}, "structure": {"cell": {"a": 4.076, "b": 11.442, "c": 6.685}, "sites": [["Hf", "4d", 0, 0.2046, 0], ["Ti", "2a", 0, 0, 0.3908], ["Ir", "2a", 0, 0, 0.7851], ["Au", "4e", 0.5, 0.163, 0.2954], ["Al", "2b", 0.5, 0, 0.0337], ["Al", "4e", 0.5, 0.1209, 0.6714]], "relaxed_in": "r²SCAN", "starting_structure": "a calculated one from the Open Quantum Materials Database"}, "ground_state": {"method": "r²SCAN", "program": "dft", "energy_above_hull_meV_per_atom": 11, "magnetic_order": "none"}, "notes_on_the_results": {"notes": ["The free electrons' plasma energy is 2.74 eV (3.7 along a, 2.1 along b and 2.2 along c). The plasmon is given for light polarised along a, where the crystal conducts best. That polarisation's ε₁ first rises through zero at 0.91 eV, but with an ε₂ of 24 that is too damped to count as a plasmon. The lowest zero that is sharp, or has little loss, is the plasmon at 16.10 eV.", "For light polarised along a, the ε₂ of the transitions between bands is already over 1 at 0.3 eV, the lowest energy that is looked at, so no onset is given. A clear window, in which it stays under 1 just above the plasmon, is looked for only where the plasmon lies under 5 eV.", "At 633 nm, by axis, ε is 1.5 + 15i along a, 1.4 + 22i along b and 1.3 + 28i along c. Depending on the polarisation, it reflects 47% along a, 54% along b and 58% along c, a contrast of 12 points by the unrounded values.", "The absorption of a small sphere of it in water has no strong, clear peak between 0.5 and 5 eV, but rises to 54 μm² per μm³ by 5 eV. The sphere's plasmon needs ε₁ near −3.5 and a small ε₂.", "From 2.69 eV to 3.26 eV, ε₁ is negative for one polarisation and positive for another, and that is the widest of several such stretches. But to count as hyperbolic it has to be larger in size than ε₂ in both, and no such range is 0.05 eV wide. Within that stretch it comes nearest at 2.88 eV, where ε is 2.8 + 13i along a, −1.5 + 15i along b and −2.6 + 14i along c."]}, "run_times": {"this_property": ["r²SCAN single point with independent-particle optics (9 atoms, 384 k-points, 192-point k-mesh for the optics, 132 bands, k·p interpolation between the k-points): 94 s on 4 vCPUs (AMD EPYC)."]}}